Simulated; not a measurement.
{"formula": "Ba2Mg15In2", "space_group": "R-3m", "property": "optical response and colour of a metal", "method": {"name": "r²SCAN", "program": "dft", "known_error": "In our tests on 21 metals, its reflectance near 633 nm missed the measured one by 4 percentage points in the median, but by 19 to 28 in copper, TiN and AuAl₂, and in an earlier test by 38 in VN."}, "notes": ["The spectrum is that of independent particles, without local fields or spin–orbit coupling. The free electrons' damping isn't calculated, but taken as 0.1 eV. The transitions between bands are smeared by 0.1 eV, and their lifetimes, which would smooth peaks and dips, are left out.", "A reflectance is a flat surface's at normal incidence, and the colour is that of its mirror reflection in daylight. They and ε are means over polarisations. The film is free-standing and has that mean ε, and the sunlight is AM1.5G. The sphere is far smaller than the wavelength, and a value for a range is a mean over photon energy.", "The lowest plasmon is taken as the first energy at which ε₁ rises through zero with an ε₂ under 2, or under 5 if that zero is sharp. The strongest peak of energy loss can lie far higher. Over 8 eV ε₁ often grazes zero, so the plasmon can be many eV wide, and another zero could have counted. Its energy hasn't been tested against measurement."], "structure": {"cell": {"a": 10.566, "c": 15.468}, "sites": [["Ba", "6c", 0, 0, 0.3338], ["Mg", "9d", 0.5, 0, 0.5], ["Mg", "18f", 0.2932, 0, 0], ["Mg", "18h", 0.1669, 0.8331, 0.4892], ["In", "6c", 0, 0, 0.0981]], "relaxed_in": "r²SCAN", "starting_structure": "a calculated one from the Alexandria database"}, "values": {"unscreened_plasma_energy_of_free_electrons_eV": 2.98, "least_unscreened_plasma_energy_over_polarisations_eV": 2.77, "polarisation_of_plasmon_and_onset": "along c", "lowest_plasmon_eV": 10.17, "interband_onset_eV": null, "reflectance_percent": {"450 nm": 78, "550 nm": 77, "633 nm": 78, "650 nm": 78}, "permittivity_at_633_nm": {"ε1": -23, "ε2": 21}, "interband_ε2": {"0.5 eV": 105, "0.75 eV": 60, "1 eV": 63, "1.25 eV": 56, "1.5 eV": 50, "2 eV": 20, "3 eV": 6.3, "5 eV": 1.4}, "plasmonic_quality_−ε1/ε2_at_633_nm": 1.1, "colour_CIELAB": {"L*": 91, "a*": 0, "b*": 0, "C*": 0}, "sunlight_absorbed_by_an_opaque_piece_percent": 25, "daylight_through_a_10_nm_film_percent": 20, "width_of_hyperbolic_range_eV": 0.0, "absorption_of_a_small_sphere_in_water_um2_per_um3": {"400 to 700 nm": 11, "700 to 1350 nm": 2.5}, "mean_interband_ε2_from_800_to_2500_nm": 63}, "ground_state": {"method": "r²SCAN", "program": "dft", "energy_above_hull_meV_per_atom": 18, "magnetic_order": "none"}, "notes_on_the_results": {"notes": ["The free electrons' plasma energy is 2.98 eV (2.8 across c and 3.4 along c). The plasmon is given for light polarised along c, where the crystal conducts best. That polarisation's ε₁ first rises through zero at 0.89 eV, but with an ε₂ of 41 that is too damped to count as a plasmon. The lowest zero that is sharp, or has little loss, is the plasmon at 10.17 eV.", "For light polarised along c, the ε₂ of the transitions between bands is already over 1 at 0.3 eV, the lowest energy that is looked at, so no onset is given. A clear window, in which it stays under 1 just above the plasmon, is looked for only where the plasmon lies under 5 eV.", "The absorption of a small sphere of it in water has no strong, clear peak between 0.5 and 5 eV, but rises to 370 μm² per μm³ by 5 eV. The sphere's plasmon needs ε₁ near −3.5 and a small ε₂.", "From 1.00 eV to 1.27 eV, ε₁ is negative for one polarisation and positive for another, and that is the widest of several such stretches. But to count as hyperbolic it has to be larger in size than ε₂ in both, and no such range is 0.05 eV wide. Within that stretch it comes nearest at 1.09 eV, where ε is −7.9 + 71i across c and 5.5 + 49i along c."]}, "run_times": {"this_property": ["r²SCAN single point with independent-particle optics (19 atoms, 112 k-points, 246 bands, k·p interpolation between the k-points): 3.2 min on 4 vCPUs (Intel Xeon)."]}}